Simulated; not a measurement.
{"formula": "La3Pd5", "space_group": "Cmcm", "property": "electric field gradients and quadrupole couplings", "method": {"name": "r²SCAN", "program": "our DFT code", "known_error": "In our tests on 74 crystals, 83 quadrupole couplings of various elements lay typically 10% from the measured ones, and within 25% four times in five, though small ones can be far off."}, "notes": ["The gradients are for atoms at rest. Vzz is the tensor's principal value of largest size. A coupling is the size of eQVzz/h, for the isotope's tabulated quadrupole moment Q (Stone, IAEA, INDC(NDS)-0833, 2021). A site's number counts its element's sites in the structure's order."], "caution": "Some of these results are doubtful; see the notes after them.", "values": {"sites": {"La1": {"Vzz_1e21_V_per_m2": 9.78, "asymmetry": 0.02, "Vzz_axis": "along a", "isotope": "139La", "quadrupole_coupling_size_MHz": 48.7, "highest_NQR_line_MHz": 10.4}, "La2": {"Vzz_1e21_V_per_m2": -8.13, "asymmetry": 0.42, "Vzz_axis": "along c", "isotope": "139La", "quadrupole_coupling_size_MHz": 40.5, "highest_NQR_line_MHz": 8.52}, "Pd1": {"Vzz_1e21_V_per_m2": 6.89, "asymmetry": 0.22, "isotope": "105Pd", "quadrupole_coupling_size_MHz": 110, "highest_NQR_line_MHz": 32.7}, "Pd2": {"Vzz_1e21_V_per_m2": -10.5, "asymmetry": 0.5, "isotope": "105Pd", "quadrupole_coupling_size_MHz": 168, "highest_NQR_line_MHz": 48.3}, "Pd3": {"Vzz_1e21_V_per_m2": -9.01, "asymmetry": 0.4, "isotope": "105Pd", "quadrupole_coupling_size_MHz": 144, "highest_NQR_line_MHz": 41.8}}}, "structure": {"cell": {"a": 9.429, "b": 7.399, "c": 10.145}, "sites": [["La", "4c", 0, 0.1331, 0.25], ["La", "8e", 0.3005, 0, 0], ["Pd", "4c", 0, 0.5428, 0.25], ["Pd", "8f", 0, 0.1782, 0.5549], ["Pd", "8g", 0.2204, 0.7906, 0.25]], "relaxed_in": "r²SCAN", "starting_structure": "a calculated one from the Alexandria database"}, "ground_state": {"method": "r²SCAN", "program": "our DFT code", "energy_above_hull_meV_per_atom": 40, "magnetic_order": "none"}, "notes_on_the_results": {"notes": ["The gradient at Pd1, Pd2 and Pd3 is what is left of large parts that cancel. In our repeats of gradients over 0.3 × 10²¹ V/m² that passed our other checks, our DFT code's and VASP's sizes differed by over a quarter at 3 of 36 sites of Pd and 12 of 55 of Pt.", "At Pd1, Pd2 and Pd3, a coarser mesh of k-points may change the gradient by up to a quarter, or by 0.04 × 10²¹ V/m² where it is small.", "The remaining notes are on the crystal's structure and ground state.", "The crystal lies 40 meV per atom above another structure of this formula, one built by analogy with a form of La₃Ge₅, in space group Fdd2."]}, "run_times": {"this_property": ["Our DFT code, r²SCAN single point with electric field gradients, 2 runs (16 atoms): 28 s (640 k-points) and 31 s (288 k-points) on 16 vCPUs (Intel Xeon)."]}}